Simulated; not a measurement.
{"stack_from_the_bottom_up": "Cu(111) | B2 OsSi(110)", "subject": "The electrical resistance and the adhesion of a clean, sharp join of two conductors, as at the floor of a via in a chip's wiring.", "series": ["Sharp joins with Cu(111) (what changes is the other conductor, and with it the match of the lattices)", "Sharp joins with B2 OsSi(110) (what changes is the other conductor, and with it the match of the lattices)"], "method": {"structure": "Plane-wave PAW r²SCAN in our DFT code, at 0 K, with a smooth cutoff centred on 540 eV and no spin–orbit coupling. The slab has 170 atoms and 99 Å², with vacuum beyond it and a dipole correction. Its crystals share one plane lattice, at which each bulk was relaxed along the normal. Each lead's outer planes keep that bulk's spacing, and the upper ones move as one block. The rest was relaxed with 10 k-points in the plane and 0.2 eV of Gaussian smearing, without spin.", "search": "The learned potentials PET-MAD-XS and PET-MAD proposed forms, in 450 relaxations and short anneals. Those varied each crystal's translation and twin, and the number of each lead's atoms at its face (by whole formula units), which come from or go to its bulk. 2 of 2 independent searches ended within 0.01 J/m² of PET-MAD's lowest. r²SCAN relaxed 7 forms, and the lowest that kept both leads' crystals whole is given, whose start PET-MAD had put 0.02 J/m² over its own. The faces, their terminations and orientation, and the repeat were chosen, and not searched. The interfaces were kept sharp, so mixing and reaction weren't tried.", "resistance": "Landauer transmission at zero bias between two semi-infinite perfect crystals, from plane-wave PAW DFT in our DFT code, in r²SCAN, PBEsol, LAK (the meta-GGA of Lebeda, Aschebrock and Kümmel) and PBEsol+SOC (with spin–orbit coupling), all on one structure. The junction's potential comes from a slab of 340 atoms, with about 15 Å or more of each crystal, k-points that span 38 Å or more, a Gaussian smearing of 0.1 eV and no search for lower electronic states. Each crystal's potential comes from a bulk run of its own. The plane waves fade out smoothly around 540 eV in r²SCAN, 360 eV in PBEsol, 570 eV in LAK and 360 eV in PBEsol+SOC. The conductance per area, G, is averaged over the electrons' energies at 300 K, with the atoms at rest, and is summed over 56 inequivalent k-points in r²SCAN, on a fixed mesh of 18×6. With G₁ and G₂ the perfect crystals' ballistic conductances, the specific resistance is 1/G − (1/G₁ + 1/G₂)/2, a formula that takes the arriving electrons' directions to be randomised. 1 fΩ m² is 10⁻¹⁵ Ω m².", "adhesion": "The work of adhesion parts two materials. A bare lead is left with a perfect, pure face, for which any atoms come from or go to its bulk. Each half keeps the stack's plane lattice, and was shaken and relaxed by r²SCAN, with no search for reconstructions. The energies are single points with 18 k-points and 0.15 eV of smearing, extrapolated to none, each with a search for lower electronic states, which tries other magnetic orders in r²SCAN only. PBEsol and RPBE use r²SCAN's structures, scaled evenly to their own mean volume of the two leads."}, "checks_and_errors": {"resistance": "This method missed its lab check. On sharp joins of 27 pairs of elemental metals, the main method differed from the resistances measured in cold, mostly sputtered multilayers by a factor of 1.8 on average, with 16 too high, and several off by over threefold. A magnet counted by a quarter of the sum of its two spins' resistances. Without the 4 pairs that mix most in those samples the mean factor was 1.6. Where two pairs' measurements differ by over 75%, it ordered them rightly 83% of the time. Through a layer of h-BN it was many orders of magnitude under the one measurement, whose transferred sheet may not have been in clean contact. We found no usable measurement for a conducting liner, a residue or a compound's join. As a second code, SIESTA with TBtrans repeated 88 of our smaller junctions in PBEsol, on the same structures and by the same formula. Of those, 53 had a liner or residue, and 81 were drawn at random. It gave no result on 2 more. It hadn't finished 2 more. Our DFT code's whole resistance differed from SIESTA's by a median 1.9%, and by at most 17%.", "adhesion": "Works of adhesion missed our lab check, on 12 similar pairs, nearly all with Cu. Clean cells at 0 K differed from the measurements, most of which were made hot, by 99% of their size on average (10 too high).", "our_tests_of_these_stacks": "In 12 stacks, longer leads with refined k-points moved the resistance by under 4%, but by 9% through graphene. In eight, denser k-points moved the work by under 1%. Relaxing 4 Å more of each lead moved the work by up to 3%, and the resistance by up to 4% in six joins and by 5, 9 and 21% through three crystalline films. In 12 joins drawn at random, a search of twice the effort from another seed found a form over 0.01 J/m² lower once, by 0.02 J/m². Another orientation can change both values far more. ", "limits": "A real join is often rough, mixed or contaminated. A small repeat has no widely spaced misfit dislocations, and fixes the crystals' orientation and strain."}, "layers_in_r²SCAN": {"lower Cu": {"crystal": "fcc", "surface_cells": 18, "principal_strains_in_the_plane_percent": [0.4, -1.5], "strain_along_the_normal_percent": 0.4}, "upper OsSi": {"crystal": "CsCl type", "surface_cells": 8, "principal_strains_in_the_plane_percent": [1.5, -0.4], "strain_along_the_normal_percent": -0.3, "least_angle_between_its_closest_rows_and_those_of_the_crystal_below_deg": 0}, "atoms_added_to_the_lower_and_the_upper_lead's_perfect_face": [0, 0]}, "resistance": {"by_method": {"r²SCAN": {"specific_resistance_fOhm_m2": 4.76, "conductance_per_fOhm_m2": 0.1585, "perfect_crystal's_ballistic_conductance_per_fOhm_m2": {"lower Cu": 1.12, "upper OsSi": 0.453}, "percent_of_channels_reflected": {"lower Cu": 85.8, "upper OsSi": 65.0}, "percent_that_must_reflect_for_want_of_a_channel_at_the_same_wavevector_of_this_cell": {"lower Cu": 59.0, "upper OsSi": 0.0}, "change_in_the_resistance_on_every_other_k_point_percent": 0.8}, "PBEsol": {"specific_resistance_fOhm_m2": 4.55, "conductance_per_fOhm_m2": 0.1652, "perfect_crystal's_ballistic_conductance_per_fOhm_m2": {"lower Cu": 1.11, "upper OsSi": 0.473}, "percent_of_channels_reflected": {"lower Cu": 85.2, "upper OsSi": 65.1}, "percent_that_must_reflect_for_want_of_a_channel_at_the_same_wavevector_of_this_cell": {"lower Cu": 57.0, "upper OsSi": 0.0}, "change_in_the_resistance_on_every_other_k_point_percent": -1.1}, "LAK": {"specific_resistance_fOhm_m2": 4.96, "conductance_per_fOhm_m2": 0.153, "perfect_crystal's_ballistic_conductance_per_fOhm_m2": {"lower Cu": 1.12, "upper OsSi": 0.444}, "percent_of_channels_reflected": {"lower Cu": 86.3, "upper OsSi": 65.6}, "percent_that_must_reflect_for_want_of_a_channel_at_the_same_wavevector_of_this_cell": {"lower Cu": 60.0, "upper OsSi": 0.0}, "change_in_the_resistance_on_every_other_k_point_percent": 1.6}, "PBEsol+SOC": {"specific_resistance_fOhm_m2": 6.49, "conductance_per_fOhm_m2": 0.1185, "perfect_crystal's_ballistic_conductance_per_fOhm_m2": {"lower Cu": 1.12, "upper OsSi": 0.334}, "percent_of_channels_reflected": {"lower Cu": 89.4, "upper OsSi": 64.5}, "percent_that_must_reflect_for_want_of_a_channel_at_the_same_wavevector_of_this_cell": {"lower Cu": 70.0, "upper OsSi": 0.0}, "change_in_the_resistance_on_every_other_k_point_percent": 0.1}}, "range_across_methods_as_percent_of_their_mean": 37.4, "what_it_adds_to_a_via_of_10_by_10_nm_in_r²SCAN_ohm": 47.6, "specific_resistance_if_the_join_scattered_every_electron_at_random_from_r²SCAN's_leads_fOhm_m2": 1.55}, "adhesion": {"lower Cu | upper OsSi": {"work_of_adhesion_J_m2": {"r²SCAN": 2.69, "PBEsol": 2.93, "RPBE": 2.06}, "work_functions_of_the_parted_faces_in_r²SCAN_eV": {"lower half": 4.86, "upper half": 5.1}}}, "other_low_forms": [{"r²SCAN_energy_over_the_given_form_J_m2": 0.001, "atoms_added_to_the_lower_and_the_upper_lead's_perfect_face": [-2, 0], "r²SCAN_specific_resistance_fOhm_m2": 5.09}], "bonds_and_charges_in_r²SCAN": {"lower Cu | upper OsSi": {"spacing_of_the_two_first_layers_A": 2.23, "their_ranges_of_heights_A": [0.34, 0.16], "pairs_of_the_two_materials": {"Cu-Si": {"shortest_A": 2.36, "within_2.92_A": {"per_nm2": 18.3, "mean_A": 2.58}}, "Cu-Os": {"shortest_A": 2.54, "within_3.31_A": {"per_nm2": 28.4, "mean_A": 2.8}}}, "atoms_at_the_interface": {"lower Cu": {"Cu": {"atoms": 18, "mean_bader_charge_e": 0.01}}, "upper OsSi": {"Si": {"atoms": 8, "mean_bader_charge_e": 0.79}, "Os": {"atoms": 8, "mean_bader_charge_e": -1.02}}}}, "the leads' deeper relaxed planes": {"lower Cu": {"Cu": {"atoms": 36, "mean_bader_charge_e": 0.0}}, "upper OsSi": {"Si": {"atoms": 16, "mean_bader_charge_e": 1.15}, "Os": {"atoms": 16, "mean_bader_charge_e": -1.05}}}, "net_bader_charge_e_per_nm2": {"lower Cu": 0.2, "upper OsSi": -0.2}}, "structure": {"about": "The relaxed slab. Its first 36 atoms and its next 32 are perfect crystal, which the lower and the upper lead continue.", "cell_A": [[5.071, 0.0, 0.0], [-1.4796, 19.4424, 0.0], [0.0, 0.0, 32.0]], "atoms_A": [["Cu", 0.02, 2.801, 8.572], ["Cu", 3.8, 4.961, 8.572], ["Cu", 2.508, 7.121, 8.572], ["Cu", 1.217, 9.282, 8.572], ["Cu", -0.074, 11.442, 8.572], ["Cu", 3.705, 13.602, 8.572], ["Cu", 2.414, 15.762, 8.572], ["Cu", 1.123, 17.923, 8.572], ["Cu", 1.311, 0.64, 8.572], ["Cu", 2.555, 2.801, 8.572], ["Cu", 1.264, 4.961, 8.572], ["Cu", -0.027, 7.121, 8.572], ["Cu", 3.753, 9.282, 8.572], ["Cu", 2.461, 11.442, 8.572], ["Cu", 1.17, 13.602, 8.572], ["Cu", -0.121, 15.762, 8.572], ["Cu", 3.658, 17.923, 8.572], ["Cu", 3.847, 0.64, 8.572], ["Cu", 3.828, 3.501, 6.5], ["Cu", 2.537, 5.661, 6.5], ["Cu", 1.246, 7.821, 6.5], ["Cu", -0.046, 9.982, 6.5], ["Cu", 3.734, 12.142, 6.5], ["Cu", 2.443, 14.302, 6.5], ["Cu", 1.151, 16.463, 6.5], ["Cu", -0.14, 18.623, 6.5], ["Cu", 0.048, 1.341, 6.5], ["Cu", 1.293, 3.501, 6.5], ["Cu", 0.001, 5.661, 6.5], ["Cu", 3.781, 7.821, 6.5], ["Cu", 2.49, 9.982, 6.5], ["Cu", 1.198, 12.142, 6.5], ["Cu", -0.093, 14.302, 6.5], ["Cu", 3.687, 16.463, 6.5], ["Cu", 2.396, 18.623, 6.5], ["Cu", 2.584, 1.341, 6.5], ["Si", 3.942, 0.724, 23.202], ["Si", 0.588, 3.154, 23.202], ["Si", 2.305, 5.585, 23.202], ["Si", 4.021, 8.015, 23.202], ["Si", 0.667, 10.445, 23.202], ["Si", 2.384, 12.876, 23.202], ["Si", -0.971, 15.306, 23.202], ["Si", 0.746, 17.736, 23.202], ["Os", 3.282, 17.736, 23.202], ["Os", 1.407, 0.724, 23.202], ["Os", 3.124, 3.154, 23.202], ["Os", -0.231, 5.585, 23.202], ["Os", 1.486, 8.015, 23.202], ["Os", 3.203, 10.445, 23.202], ["Os", -0.152, 12.876, 23.202], ["Os", 1.565, 15.306, 23.202], ["Si", 2.265, 1.939, 25.272], ["Si", 3.982, 4.369, 25.272], ["Si", 0.628, 6.8, 25.272], ["Si", 2.344, 9.23, 25.272], ["Si", 4.061, 11.66, 25.272], ["Si", 0.707, 14.091, 25.272], ["Si", 2.423, 16.521, 25.272], ["Si", -0.931, 18.951, 25.272], ["Os", 1.604, 18.951, 25.272], ["Os", 4.801, 1.939, 25.272], ["Os", 1.446, 4.369, 25.272], ["Os", 3.163, 6.8, 25.272], ["Os", -0.191, 9.23, 25.272], ["Os", 1.525, 11.66, 25.272], ["Os", 3.242, 14.091, 25.272], ["Os", -0.112, 16.521, 25.272], ["Cu", 3.829, 0.729, 14.816], ["Cu", 2.529, 2.96, 14.86], ["Cu", 1.134, 5.154, 14.691], ["Cu", -0.173, 7.276, 14.837], ["Cu", 3.687, 9.354, 14.727], ["Cu", 2.555, 11.46, 14.699], ["Cu", 1.314, 13.541, 14.841], ["Cu", -0.072, 15.672, 14.706], ["Cu", 3.572, 17.903, 14.96], ["Cu", 1.292, 0.718, 14.997], ["Cu", -0.002, 2.989, 14.779], ["Cu", 3.661, 5.147, 14.809], ["Cu", 2.355, 7.262, 14.685], ["Cu", 1.185, 9.374, 14.77], ["Cu", -0.008, 11.44, 14.804], ["Cu", 3.847, 13.549, 14.657], ["Cu", 2.462, 15.691, 14.816], ["Cu", 1.052, 17.871, 14.793], ["Cu", 2.542, 1.421, 12.783], ["Cu", 1.257, 3.584, 12.711], ["Cu", -0.093, 5.751, 12.689], ["Cu", 3.698, 7.888, 12.668], ["Cu", 2.431, 10.023, 12.667], ["Cu", 1.185, 12.187, 12.702], ["Cu", -0.054, 14.337, 12.648], ["Cu", 3.692, 16.536, 12.748], ["Cu", 2.379, 18.683, 12.79], ["Cu", 0.032, 1.418, 12.787], ["Cu", 3.776, 3.587, 12.729], ["Cu", 2.461, 5.743, 12.659], ["Cu", 1.144, 7.889, 12.682], ["Cu", -0.103, 10.036, 12.685], ["Cu", 3.737, 12.169, 12.643], ["Cu", 2.459, 14.347, 12.702], ["Cu", 1.173, 16.509, 12.711], ["Cu", -0.177, 18.706, 12.8], ["Cu", 1.287, 2.097, 10.661], ["Cu", -0.012, 4.253, 10.639], ["Cu", 3.756, 6.419, 10.611], ["Cu", 2.457, 8.577, 10.611], ["Cu", 1.177, 10.743, 10.627], ["Cu", -0.089, 12.904, 10.605], ["Cu", 3.699, 15.081, 10.643], ["Cu", 2.406, 17.238, 10.651], ["Cu", 1.103, 19.387, 10.685], ["Cu", 3.823, 2.093, 10.671], ["Cu", 2.527, 4.254, 10.628], ["Cu", 1.216, 6.419, 10.616], ["Cu", -0.076, 8.581, 10.617], ["Cu", 3.715, 10.736, 10.605], ["Cu", 2.441, 12.909, 10.632], ["Cu", 1.169, 15.075, 10.616], ["Cu", -0.13, 17.241, 10.666], ["Cu", -1.435, 19.39, 10.679], ["Si", 2.39, 16.583, 17.02], ["Si", -0.922, 18.974, 17.042], ["Si", 2.29, 1.899, 17.013], ["Si", 4.041, 4.299, 17.002], ["Si", 0.711, 6.736, 16.977], ["Si", 2.367, 9.21, 16.935], ["Si", 3.999, 11.696, 16.952], ["Si", 0.62, 14.156, 17.009], ["Os", 3.181, 14.157, 17.038], ["Os", -0.145, 16.609, 17.07], ["Os", 1.609, 18.974, 17.084], ["Os", 4.825, 1.88, 17.093], ["Os", 1.499, 4.276, 17.053], ["Os", 3.214, 6.76, 17.039], ["Os", -0.184, 9.231, 17.029], ["Os", 1.496, 11.676, 17.037], ["Si", 0.737, 17.747, 19.072], ["Si", 3.948, 0.721, 19.087], ["Si", 0.614, 3.142, 19.055], ["Si", 2.338, 5.564, 19.013], ["Si", 4.043, 8.008, 19.007], ["Si", 0.66, 10.446, 19.01], ["Si", 2.355, 12.89, 19.008], ["Si", -1.003, 15.323, 19.027], ["Os", 1.524, 15.323, 19.09], ["Os", 3.26, 17.743, 19.124], ["Os", 1.421, 0.72, 19.132], ["Os", 3.16, 3.145, 19.112], ["Os", -0.187, 5.565, 19.071], ["Os", 1.507, 8.004, 19.053], ["Os", 3.197, 10.449, 19.058], ["Os", -0.187, 12.893, 19.06], ["Si", -0.931, 18.95, 21.165], ["Si", 2.275, 1.945, 21.162], ["Si", 3.997, 4.374, 21.144], ["Si", 0.643, 6.802, 21.126], ["Si", 2.348, 9.231, 21.119], ["Si", 4.048, 11.657, 21.122], ["Si", 0.69, 14.087, 21.136], ["Si", 2.413, 16.516, 21.155], ["Os", -0.122, 16.521, 21.159], ["Os", 1.604, 18.951, 21.172], ["Os", 4.81, 1.938, 21.167], ["Os", 1.459, 4.37, 21.151], ["Os", 3.179, 6.798, 21.131], ["Os", -0.186, 9.228, 21.129], ["Os", 1.511, 11.662, 21.129], ["Os", 3.226, 14.09, 21.14]]}, "run_times": ["r²SCAN relaxation of a bulk crystal, in our DFT code (1 atoms): 5 s on 8 vCPUs (AMD EPYC).", "r²SCAN relaxation of a bulk crystal, in our DFT code (2 atoms): 6 s on 16 vCPUs (AMD EPYC).", "r²SCAN relaxation of the bulk crystals on their common plane lattice, in our DFT code (1 atoms): 63 s on 16 vCPUs (AMD EPYC).", "search for the stack's forms with the learned potentials PET-MAD-XS and PET-MAD, 2 runs (168 atoms): 880 to 886 s each on 16 vCPUs (AMD EPYC).", "r²SCAN relaxation of the stack, in our DFT code, 7 runs (167 to 170 atoms): 294 to 1,443 s each on 32 vCPUs (AMD EPYC, Intel Xeon).", "r²SCAN single point of a strained bulk crystal, in our DFT code (1 atoms): 82 s on 16 vCPUs (AMD EPYC).", "r²SCAN single point, in our DFT code, 2 runs (168 to 170 atoms): 1,142 to 1,819 s each on 32 vCPUs (AMD EPYC, Intel Xeon).", "r²SCAN relaxation of one of the parted halves, in our DFT code, 2 runs (80 to 90 atoms): 236 to 289 s each on 16 vCPUs (Intel Xeon 6975P-C).", "r²SCAN single point, in our DFT code, 2 runs (80 to 90 atoms): 1,225 to 1,829 s each on 16 vCPUs (AMD EPYC, Intel Xeon 6975P-C).", "PBEsol relaxation of a bulk crystal, in our DFT code (1 atoms): 4 s on 8 vCPUs (AMD EPYC).", "PBEsol relaxation of a bulk crystal, in our DFT code (2 atoms): 8 s on 16 vCPUs (Intel Xeon 6975P-C).", "PBEsol single point, in our DFT code, 2 runs (80 to 90 atoms): 351 to 1,700 s each on 16 vCPUs (AMD EPYC, Intel Xeon Platinum 8488C).", "RPBE relaxation of a bulk crystal, in our DFT code (1 atoms): 5 s on 8 vCPUs (AMD EPYC).", "RPBE relaxation of a bulk crystal, in our DFT code (2 atoms): 7 s on 16 vCPUs (AMD EPYC 9R45).", "RPBE single point, in our DFT code, 2 runs (80 to 90 atoms): 405 to 1,757 s each on 16 vCPUs (AMD EPYC, Intel Xeon).", "PBEsol single point, in our DFT code (170 atoms): 47 s on one H100.", "RPBE single point, in our DFT code (170 atoms): 55 s on one H100.", "r²SCAN transmission in our DFT code, 2 runs (338 to 340 atoms): 255 to 269 s each on one H100.", "PBEsol transmission in our DFT code (340 atoms): 163 s on one H100.", "LAK transmission in our DFT code (340 atoms): 271 s on one H100.", "transmission in our DFT code, with no result as it ran out of memory: 238 s on one H100.", "PBEsol+SOC transmission in our DFT code, in which at least one calculation stopped for want of memory: 4 s on 32 vCPUs (Intel Xeon).", "PBEsol+SOC transmission in our DFT code (340 atoms): 1,237 s on one H100."]}